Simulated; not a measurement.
{"formula": "Y5CuIn4", "space_group": "P4/mmm", "property": "magnetic ground state among collinear orders", "method": {"name": "r²SCAN", "program": "dft", "known_error": "On metals with no moment on V to Ni or in an f shell in our tests, it told rightly whether a magnet has a net moment or is an antiferromagnet in 4 of 7, gave moments to 7 of 18 that have no magnetic order, and made weak magnets' moments several times too large. Its competing phases and elements may have used any of our builds. Put on one zero, their energies agreed within 0.13 meV per atom in nine of ten, but about one magnetic run in fifty ended in another state."}, "notes": ["The moments are spins alone, and a site's is that within a sphere whose radius is about 0.4 of its atom's shortest bond.", "A label such as Y1 counts that element's sites, in the structure's order."], "caution": "Some of these results are doubtful; see the notes after them.", "values": {"magnetic_order": "antiferromagnetic", "kind_of_order_is_decided_in_this_method": false, "net_moment_μB_per_formula_unit": 0.0, "site_moments_μB": {"Y1": [0.18, -0.18], "Y2": [0.17, -0.17]}, "list_of_orders": [{"order": "the ground state's order (spins opposed in none of the Y1–Y1 pairs at 3.51 Å, all of the Y1–Y2 pairs at 4.32 Å and all of the Y2–Y2 pairs at 11.95 Å)", "energy_meV_per_magnetic_atom": -5.0}, {"order": "spins opposed in none of the Y1–Y1 pairs at 3.51 Å, all of the Y1–Y2 pairs at 4.32 Å and none of the Y2–Y2 pairs at 11.95 Å", "energy_meV_per_magnetic_atom": -4.7}, {"order": "spins opposed in half of the Y1–Y1 pairs at 3.51 Å, none of the Y1–Y2 pairs at 4.32 Å and all of the Y2–Y2 pairs at 11.95 Å (0.2 μB on only 1/3 of the Y)", "energy_meV_per_magnetic_atom": -0.3}, {"order": "parallel spins", "energy_meV_per_magnetic_atom": 0}]}, "structure": {"cell": {"a": 3.522, "c": 20.414}, "sites": [["Y", "1a", 0, 0, 0], ["Y", "2g", 0, 0, 0.2092], ["Y", "2g", 0, 0, 0.4175], ["Cu", "1d", 0.5, 0.5, 0.5], ["In", "2h", 0.5, 0.5, 0.1049], ["In", "2h", 0.5, 0.5, 0.3141]], "relaxed_in": "r²SCAN", "starting_structure": "a calculated one from the Alexandria database"}, "ground_state": {"method": "r²SCAN", "program": "dft", "energy_above_hull_meV_per_atom": 34}, "notes_on_the_results": {"notes": ["By their coarse meshes of k-points, the list's energies can be several meV off.", "The magnetic order is undecided, since the lowest states are too close to rank with confidence. One of them has a net moment of 0.7 μB per formula unit, and the values are for another. Spins are parallel out to 3.52 Å, and opposed in all of the Y1–Y2 pairs at 4.27 Å and in none of the Y1–Y1 pairs at 4.98 Å. The spins form alternating (001) layers, 4.3 to 11.9 Å apart. DFT often gives a metal weak moments that the real one lacks, so this one's may not be real.", "This is the lowest state found from 14 collinear starts. The list's distances and energies, per magnetic atom, are from rougher runs with fewer k-points, on the structure relaxed from parallel spins. With the two compared states relaxed and with the full k-points, this state lies 2.3 meV per magnetic atom below parallel spins. The list leaves out further states, from −0.1 up. The atoms that count as magnetic here are 3/5 of the Y."]}}